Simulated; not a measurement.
{"formula": "AuSb3Se3", "space_group": "P2_1/m", "property": "orbital make-up of the electronic states", "method": {"name": "r²SCAN+rVV10, with Löwdin's projections of the states", "program": "our DFT code", "known_error": "In our tests on 61 crystals, our DFT code and VASP agreed within 0.05 eV on a centre and 1 point on a share nine times in ten, but another choice of orbitals often changes a share by 10 to 60% of itself, and typically moves a centre by 0.1 eV, or by 0.3 for an early metal's d and 0.7 for a metal's p."}, "notes": ["Our DFT code projects the states on free atoms' orbitals, made orthogonal by Löwdin's method, and our own script averages over energy, so counts and shares are approximate.", "A shell's centre is the mean energy of the middle 80% of its filled states, over all its element's atoms, and its marks are the means around their 10% and 90% points. Its count includes its share of the bonds, so a formally empty shell has one too.", "Energies are from the Fermi level, and states are counted down to −12 eV, or −17 for Sb 5s, Sb 5p and Se 4p. A shell may have gaps between its marks, so its centre is a mean and needn't be a level. Weight in a distant band can pull a mark far out, and the centre too.", "Densities of states are of both spins, and are converged to about 5%, except beside narrow peaks and in dips. Those at the Fermi level are averaged over about 0.1 eV, so beside a steep edge they take in its tail.", "The rest of the states lies in shells that aren't named, such as most elements' outer s, or in no orbital, as between the atoms. Most metals' empty p shells aren't projected on, so their neighbours' counts and shares take in part of that weight.", "These states are calculated without spin–orbit coupling, which would split Au 5d, Sb 5p and Se 4p."], "structure": {"cell": {"a": 8.109, "b": 3.951, "c": 11.399, "beta": 89.71}, "sites": [["Au", "2e", 0.1312, 0.25, 0.3709], ["Sb", "2e", 0.1162, 0.25, 0.6136], ["Sb", "2e", 0.1228, 0.25, 0.1224], ["Sb", "2e", 0.6224, 0.25, 0.6575], ["Se", "2e", 0.1312, 0.25, 0.8857], ["Se", "2e", 0.6314, 0.25, 0.3634], ["Se", "2e", 0.6251, 0.25, 0.8867]], "relaxed_in": "r²SCAN+rVV10", "starting_structure": "a calculated one from the Alexandria database"}, "values": {"filled_shells": {"Au 5d": {"electrons_per_atom": 9.6, "centre_eV": -5.19, "lower_mark_eV": -6.2, "upper_mark_eV": -3.7}, "Sb 5s": {"electrons_per_atom": 1.8, "centre_eV": -9.01, "lower_mark_eV": -12.5, "upper_mark_eV": -2.4}, "Sb 5p": {"electrons_per_atom": 2.9, "centre_eV": -3.92, "lower_mark_eV": null, "upper_mark_eV": -0.8}, "Se 4p": {"electrons_per_atom": 4.4, "centre_eV": -2.9, "lower_mark_eV": -6.5, "upper_mark_eV": -1.0}}, "states_at_the_fermi_level_per_eV_per_atom": 0.31, "mean_states_per_eV_per_atom_in_ranges_from_the_fermi_level": {"−1.5 to 0 eV": 0.51, "−0.3 to 0 eV": 0.32, "0 to 0.3 eV": 0.32, "0 to 1.5 eV": 0.3}, "shares_at_the_fermi_level_percent": {"Sb 5p": 49, "Se 4p": 29, "Sb 5s": 8, "Au 5d": 5, "the rest": 9}, "states_at_the_fermi_level_per_eV_per_atom_of_its_element": {"Au 5d": 0.1, "Sb 5s": 0.061, "Sb 5p": 0.36, "Se 4p": 0.21}}, "ground_state": {"method": "r²SCAN+rVV10", "program": "our DFT code", "energy_above_hull_meV_per_atom": 62, "magnetic_order": "none"}, "notes_on_the_results": {"notes": ["Part of Sb 5p lies far down, among the s bands, which pull its lower mark down to −9.4 eV, so that isn't given as a value.", "Within 1.5 eV of the Fermi level the density of states, per eV and atom and averaged over about 0.1 eV, is highest (0.82) at −1.40 eV. Within 1.5 eV of the Fermi level it is lowest (0.29) at +1.15 eV."]}, "run_times": {"this_property": ["Our DFT code, r²SCAN+rVV10 single point with density of states (14 atoms, 135 k-points, 816-point k-mesh for the density of states): 97 s on 16 vCPUs (Intel Xeon)."]}}